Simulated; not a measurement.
{"material": "amorphous Ga₀.₇Ba₀.₃O₁.₃₅ on Si", "family": "amorphous insulators on silicon, germanium and other cubic channels", "design": {"channel": "Si", "host": "Ga", "guest": "Ba", "share": 0.3, "nitrogen": 0}, "what": "one periodic stack of amorphous Ga₀.₇Ba₀.₃O₁.₃₅ and Si(001), with two interfaces", "formula": "Ba16Ga38O89Si88", "method": "A stack is periodic, with two abrupt interfaces on Si(001), and has no native oxide, interlayer, hydrogen or fixed charge. The insulator has just enough extra anions to take the electrons of the faces' cut bonds. The insulator was melted and quenched between the faces by the learned potential PET-MAD, with every mass set to 25 u, under restraints that keep the channel whole, its back bonds free of anions, the anions apart and the film unpolarised. Then r²SCAN relaxed it for up to about eight steps at one k-point, with the channel's inner planes held, and lined up the two sides by the potentials at their atoms. The insulator's edges are medians over 6 cells of the glass alone, which PET-MAD quenched and r²SCAN relaxed. They are from PBE0 with 1/ε∞ of exact exchange, in one snapshot of PET-MAD's zero-point and 300 K vibrations. The channel's edges are HSE06's at r²SCAN's lattice, with the valence edge raised as spin–orbit coupling raises r²SCAN's. The code is our DFT code, but for the channel's lattice and spin–orbit shift and the glass's ε∞, which are VASP's.", "check_against_measurements": {"summary": "This method failed its check, against internal photoemission from one group on 12 channels and photoemission from seven groups on silicon. Between channels, a change in the insulator's conduction edge over the channel's valence edge was 0.68 eV off (root mean square), where 0.5 was allowed and predicting no change gives 0.70. A change of insulator was 0.69 eV off for electrons, against 0.64, and 0.87 for holes, against 0.92. Without silica, both were about twice as far off as predicting no change. Against internal photoemission, the conduction edges of insulators other than silica lay 0.5 eV too low on silicon, on average, and 0.5 eV too high on germanium. Barriers for holes were 0.7 eV too high on average, and Al₂O₃'s and HfO₂'s on silicon 0.9 to 2.3 eV too high. Nine of the alloy channels weren't compared, SiGe among them. The channel's gap, which the barrier for electrons subtracts, is unchecked, as are the density, the permittivity and the bonds.", "properties": {}}, "caveats": ["The potential feels no long-range field, and it sets where the ions near the interface end up, and so the interface's dipole. Melting eight pairs again in r²SCAN moved their mean barriers by up to 0.7 eV, and the standard errors leave that out.", "A stack has a gap if r²SCAN gives it over 0.3 eV at its one k-point. The others are averaged in, and the mean is unsound if they are the majority.", "By our own rule, a cell is partly crystallised if its cations' strongest Bragg peak is over half a perfect crystal's. Glassy ones have 0.15 to 0.4 of it, and some lie between.", "The hybrid's gaps of these glasses can miss those of real films by about 2 eV either way. Silica's is 9.9 eV against a measured 8.9 (Afanas'ev and Stesmans, 2000)."], "this_stack": {"electron_barrier_ev": 0.422, "hole_barrier_ev": 3.525, "r2scan_gap_at_one_k_point_ev": 1.126}, "mean_of_all_stacks": {"electron_barrier_ev": 0.167, "hole_barrier_ev": 3.78, "percent_with_a_gap": 60.0}, "partly_crystallised": false, "strongest_bragg_peak_of_the_cations": 0.169, "mean_atom_of_the_channel_faces": {"bonds_to_insulator_anions": 2.0, "bonds_to_insulator_cations": 0.0, "bonds_along_the_face": 0.0, "share_with_under_four_bonds": 0.0}, "largest_force_left_ev_angstrom": 0.078, "quench_ps": 15.0, "structure_from_learned_potential": {"lattice_angstrom": [[10.88, 0.0, 0.0], [0.0, 10.88, 0.0], [0.0, 0.0, 33.801]], "sites_fractional": [["Si", 0.0288, 0.0152, 0.4077], ["Si", 0.2201, 0.2386, 0.4021], ["Si", 0.0047, 0.4823, 0.4027], ["Si", 0.2787, 0.7532, 0.3997], ["Si", 0.472, 0.9818, 0.4035], ["Si", 0.7856, 0.2849, 0.4065], ["Si", 0.5141, 0.5228, 0.4015], ["Si", 0.7259, 0.726, 0.4014], ["Si", 0.1238, 0.372, 0.3581], ["Si", 0.3699, 0.1281, 0.3641], ["Si", 0.1276, 0.8709, 0.3652], ["Si", 0.3834, 0.6238, 0.3572], ["Si", 0.6297, 0.3757, 0.3654], ["Si", 0.8787, 0.1233, 0.3674], ["Si", 0.6231, 0.8779, 0.3636], ["Si", 0.8809, 0.6239, 0.3648], ["Si", 0.9952, 0.2452, 0.3216], ["Si", 0.2489, 0.9992, 0.323], ["Si", 0.0001, 0.7513, 0.3235], ["Si", 0.2511, 0.4992, 0.3206], ["Si", 0.5018, 0.2506, 0.3242], ["Si", 0.7519, 0.0028, 0.3243], ["Si", 0.505, 0.7554, 0.3202], ["Si", 0.7527, 0.5006, 0.3232], ["Si", 0.125, 0.125, 0.2816], ["Si", 0.375, 0.375, 0.2816], ["Si", 0.125, 0.625, 0.2816], ["Si", 0.375, 0.875, 0.2816], ["Si", 0.625, 0.125, 0.2816], ["Si", 0.875, 0.375, 0.2816], ["Si", 0.625, 0.625, 0.2816], ["Si", 0.875, 0.875, 0.2816], ["Si", 0.0, 0.0, 0.2414], ["Si", 0.25, 0.25, 0.2414], ["Si", 0.0, 0.5, 0.2414], ["Si", 0.25, 0.75, 0.2414], ["Si", 0.5, 0.0, 0.2414], ["Si", 0.75, 0.25, 0.2414], ["Si", 0.5, 0.5, 0.2414], ["Si", 0.75, 0.75, 0.2414], ["Si", 0.125, 0.375, 0.2012], ["Si", 0.375, 0.125, 0.2012], ["Si", 0.125, 0.875, 0.2012], ["Si", 0.375, 0.625, 0.2012], ["Si", 0.625, 0.375, 0.2012], ["Si", 0.875, 0.125, 0.2012], ["Si", 0.625, 0.875, 0.2012], ["Si", 0.875, 0.625, 0.2012], ["Si", 0.0, 0.25, 0.1609], ["Si", 0.25, 0.0, 0.1609], ["Si", 0.0, 0.75, 0.1609], ["Si", 0.25, 0.5, 0.1609], ["Si", 0.5, 0.25, 0.1609], ["Si", 0.75, 0.0, 0.1609], ["Si", 0.5, 0.75, 0.1609], ["Si", 0.75, 0.5, 0.1609], ["Si", 0.125, 0.125, 0.1207], ["Si", 0.375, 0.375, 0.1207], ["Si", 0.125, 0.625, 0.1207], ["Si", 0.375, 0.875, 0.1207], ["Si", 0.625, 0.125, 0.1207], ["Si", 0.875, 0.375, 0.1207], ["Si", 0.625, 0.625, 0.1207], ["Si", 0.875, 0.875, 0.1207], ["Si", 0.9965, 0.0006, 0.0812], ["Si", 0.2548, 0.2506, 0.0786], ["Si", 0.0017, 0.4979, 0.08], ["Si", 0.2579, 0.7451, 0.0798], ["Si", 0.4979, 0.0018, 0.0792], ["Si", 0.7536, 0.249, 0.0794], ["Si", 0.5007, 0.4977, 0.0783], ["Si", 0.7517, 0.7529, 0.0811], ["Si", 0.1297, 0.3772, 0.0384], ["Si", 0.3805, 0.1277, 0.0356], ["Si", 0.1275, 0.8766, 0.0446], ["Si", 0.3783, 0.6201, 0.0352], ["Si", 0.6364, 0.3784, 0.0381], ["Si", 0.8761, 0.122, 0.038], ["Si", 0.6279, 0.877, 0.0405], ["Si", 0.8804, 0.6316, 0.0416], ["Si", 0.0259, 0.2286, 0.0009], ["Si", 0.2232, 0.0104, 0.0009], ["Si", 0.0264, 0.7384, 0.003], ["Si", 0.2256, 0.518, 0.9931], ["Si", 0.5363, 0.2388, 0.996], ["Si", 0.7323, 0.0135, 0.9972], ["Si", 0.5299, 0.7342, 0.999], ["Si", 0.7459, 0.5278, 0.9999], ["Ga", 0.5011, 0.5857, 0.8421], ["O", 0.1376, 0.987, 0.8181], ["O", 0.1309, 0.6367, 0.9909], ["O", 0.6099, 0.7344, 0.5069], ["Ga", 0.2064, 0.3842, 0.6981], ["Ga", 0.1006, 0.5091, 0.6255], ["O", 0.4105, 0.3251, 0.7644], ["O", 0.092, 0.6283, 0.664], ["Ba", 0.0429, 0.5776, 0.5213], ["O", 0.4929, 0.2905, 0.9533], ["Ba", 0.6591, 0.7232, 0.7395], ["O", 0.386, 0.5395, 0.803], ["Ga", 0.9757, 0.6628, 0.857], ["O", 0.8386, 0.0465, 0.684], ["O", 0.8727, 0.9116, 0.6109], ["O", 0.0773, 0.2528, 0.7939], ["O", 0.877, 0.8047, 0.6941], ["O", 0.8181, 0.4945, 0.9601], ["O", 0.88, 0.7976, 0.5202], ["O", 0.8948, 0.3852, 0.4144], ["Ga", 0.002, 0.9231, 0.5025], ["Ga", 0.4911, 0.205, 0.8209], ["Ba", 0.3155, 0.7679, 0.6403], ["Ga", 0.114, 0.8208, 0.8183], ["Ga", 0.5773, 0.4072, 0.563], ["O", 0.4975, 0.5582, 0.558], ["O", 0.1268, 0.1213, 0.989], ["O", 0.3734, 0.8676, 0.4127], ["O", 0.1236, 0.3597, 0.6527], ["O", 0.3861, 0.0389, 0.5387], ["O", 0.4773, 0.7336, 0.8657], ["O", 0.6319, 0.1221, 0.9828], ["O", 0.8597, 0.055, 0.8227], ["O", 0.6263, 0.8832, 0.6712], ["O", 0.1869, 0.7235, 0.7759], ["Ga", 0.7608, 0.6931, 0.4895], ["O", 0.2588, 0.9385, 0.9615], ["O", 0.5468, 0.5952, 0.6477], ["Ga", 0.2449, 0.075, 0.8498], ["O", 0.7476, 0.2563, 0.4526], ["Ga", 0.2208, 0.0064, 0.5554], ["O", 0.1459, 0.163, 0.5551], ["O", 0.8275, 0.1923, 0.7619], ["O", 0.7172, 0.7068, 0.5879], ["O", 0.9709, 0.5053, 0.5908], ["O", 0.8151, 0.5539, 0.6668], ["Ba", 0.2174, 0.4146, 0.8713], ["O", 0.496, 0.7974, 0.9574], ["O", 0.817, 0.5365, 0.491], ["Ga", 0.3367, 0.4925, 0.5565], ["O", 0.5189, 0.0719, 0.6162], ["Ga", 0.4983, 0.8758, 0.833], ["O", 0.8632, 0.5627, 0.8803], ["O", 0.7626, 0.9246, 0.7633], ["O", 0.9456, 0.5813, 0.7406], ["O", 0.1581, 0.8937, 0.5181], ["O", 0.7083, 0.4307, 0.5979], ["Ga", 0.2327, 0.289, 0.774], ["O", 0.0306, 0.0096, 0.745], ["O", 0.7757, 0.7819, 0.4431], ["Ga", 0.9233, 0.9066, 0.9287], ["O", 0.6635, 0.953, 0.5491], ["Ba", 0.4238, 0.2361, 0.4907], ["O", 0.9442, 0.7766, 0.8115], ["O", 0.2674, 0.5002, 0.507], ["O", 0.2506, 0.2215, 0.7195], ["Ga", 0.0474, 0.1961, 0.913], ["O", 0.1292, 0.7364, 0.8655], ["Ga", 0.887, 0.9476, 0.7271], ["Ba", 0.6807, 0.7093, 0.9103], ["Ba", 0.8417, 0.4051, 0.8144], ["O", 0.6339, 0.3314, 0.5192], ["O", 0.4356, 0.4811, 0.4396], ["Ba", 0.3256, 0.2056, 0.6178], ["O", 0.2292, 0.5555, 0.5919], ["O", 0.7721, 0.9512, 0.9548], ["O", 0.3748, 0.3936, 0.6804], ["Ga", 0.9797, 0.1811, 0.55], ["Ga", 0.5714, 0.709, 0.5594], ["O", 0.51, 0.0303, 0.4469], ["Ga", 0.481, 0.5266, 0.6919], ["Ga", 0.5384, 0.4402, 0.7786], ["O", 0.1286, 0.126, 0.4171], ["O", 0.6116, 0.3179, 0.8085], ["O", 0.2603, 0.6789, 0.4411], ["O", 0.0873, 0.5123, 0.4415], ["Ga", 0.7188, 0.0786, 0.7836], ["O", 0.1845, 0.4486, 0.7482], ["O", 0.9839, 0.2777, 0.9577], ["Ga", 0.2642, 0.4981, 0.4518], ["Ga", 0.8677, 0.3778, 0.584], ["Ba", 0.0397, 0.0755, 0.6436], ["O", 0.6646, 0.8947, 0.848], ["O", 0.7145, 0.3502, 0.8982], ["Ga", 0.5468, 0.3473, 0.903], ["Ba", 0.7495, 0.1217, 0.8894], ["Ga", 0.4272, 0.2629, 0.7148], ["O", 0.3152, 0.1943, 0.8156], ["O", 0.6205, 0.624, 0.4143], ["Ba", 0.4359, 0.0433, 0.9294], ["O", 0.9876, 0.7938, 0.9607], ["O", 0.3655, 0.9644, 0.6823], ["Ba", 0.3865, 0.8225, 0.4915], ["Ba", 0.2865, 0.7328, 0.9223], ["O", 0.9691, 0.0514, 0.9094], ["O", 0.4514, 0.8144, 0.5749], ["O", 0.5942, 0.4524, 0.7257], ["Ga", 0.8619, 0.422, 0.913], ["O", 0.9137, 0.2247, 0.6], ["Ga", 0.8291, 0.8857, 0.8329], ["O", 0.418, 0.3415, 0.5658], ["O", 0.8778, 0.822, 0.8837], ["Ga", 0.9824, 0.1179, 0.7849], ["O", 0.2161, 0.9682, 0.6072], ["O", 0.2594, 0.318, 0.4405], ["O", 0.6277, 0.5705, 0.8049], ["O", 0.4483, 0.8136, 0.7837], ["O", 0.2036, 0.1738, 0.8926], ["O", 0.546, 0.1671, 0.6949], ["O", 0.5082, 0.2032, 0.8759], ["Ga", 0.7766, 0.372, 0.4938], ["Ga", 0.5178, 0.0134, 0.6681], ["O", 0.5563, 0.0661, 0.7968], ["Ga", 0.7838, 0.9067, 0.6564], ["O", 0.2538, 0.488, 0.9478], ["Ba", 0.2924, 0.9819, 0.7501], ["Ga", 0.0835, 0.5755, 0.7708], ["O", 0.4677, 0.4822, 0.8841], ["Ga", 0.3555, 0.6747, 0.7708], ["O", 0.6369, 0.6286, 0.9871], ["Ga", 0.7942, 0.8605, 0.5669], ["Ga", 0.7039, 0.5851, 0.6286], ["Ga", 0.943, 0.6412, 0.6898], ["Ba", 0.7311, 0.0134, 0.4757], ["O", 0.9154, 0.0457, 0.5267], ["O", 0.9047, 0.3298, 0.5294], ["O", 0.9688, 0.321, 0.8838], ["O", 0.0473, 0.5362, 0.8221], ["O", 0.375, 0.9674, 0.8592], ["O", 0.9776, 0.9597, 0.4492], ["Ba", 0.7604, 0.288, 0.6937], ["O", 0.4037, 0.6517, 0.7189], ["Ga", 0.5109, 0.9757, 0.5726]]}, "structure_after_r2scan": {"lattice_angstrom": [[10.88, 0.0, 0.0], [0.0, 10.88, 0.0], [0.0, 0.0, 33.801]], "sites_fractional": [["Si", 0.0244, 0.0168, 0.4071], ["Si", 0.2149, 0.2383, 0.4022], ["Si", 0.9964, 0.4811, 0.4024], ["Si", 0.2734, 0.7527, 0.398], ["Si", 0.4658, 0.9802, 0.4029], ["Si", 0.7801, 0.2837, 0.4049], ["Si", 0.5093, 0.5223, 0.4014], ["Si", 0.72, 0.7246, 0.4004], ["Si", 0.119, 0.3721, 0.3584], ["Si", 0.3671, 0.1295, 0.3644], ["Si", 0.1227, 0.8715, 0.3651], ["Si", 0.38, 0.6225, 0.3567], ["Si", 0.6258, 0.376, 0.3651], ["Si", 0.8758, 0.1232, 0.367], ["Si", 0.6192, 0.878, 0.3635], ["Si", 0.8765, 0.624, 0.3647], ["Si", 0.9937, 0.2444, 0.3212], ["Si", 0.2473, 0.9987, 0.323], ["Si", 0.998, 0.7499, 0.3232], ["Si", 0.2486, 0.4971, 0.3204], ["Si", 0.5001, 0.2497, 0.3238], ["Si", 0.7501, 0.0012, 0.3238], ["Si", 0.5029, 0.7537, 0.32], ["Si", 0.7509, 0.4997, 0.3229], ["Si", 0.125, 0.125, 0.2816], ["Si", 0.375, 0.375, 0.2816], ["Si", 0.125, 0.625, 0.2816], ["Si", 0.375, 0.875, 0.2816], ["Si", 0.625, 0.125, 0.2816], ["Si", 0.875, 0.375, 0.2816], ["Si", 0.625, 0.625, 0.2816], ["Si", 0.875, 0.875, 0.2816], ["Si", 0.0, 0.0, 0.2414], ["Si", 0.25, 0.25, 0.2414], ["Si", 0.0, 0.5, 0.2414], ["Si", 0.25, 0.75, 0.2414], ["Si", 0.5, 0.0, 0.2414], ["Si", 0.75, 0.25, 0.2414], ["Si", 0.5, 0.5, 0.2414], ["Si", 0.75, 0.75, 0.2414], ["Si", 0.125, 0.375, 0.2012], ["Si", 0.375, 0.125, 0.2012], ["Si", 0.125, 0.875, 0.2012], ["Si", 0.375, 0.625, 0.2012], ["Si", 0.625, 0.375, 0.2012], ["Si", 0.875, 0.125, 0.2012], ["Si", 0.625, 0.875, 0.2012], ["Si", 0.875, 0.625, 0.2012], ["Si", 0.0, 0.25, 0.1609], ["Si", 0.25, 0.0, 0.1609], ["Si", 0.0, 0.75, 0.1609], ["Si", 0.25, 0.5, 0.1609], ["Si", 0.5, 0.25, 0.1609], ["Si", 0.75, 0.0, 0.1609], ["Si", 0.5, 0.75, 0.1609], ["Si", 0.75, 0.5, 0.1609], ["Si", 0.125, 0.125, 0.1207], ["Si", 0.375, 0.375, 0.1207], ["Si", 0.125, 0.625, 0.1207], ["Si", 0.375, 0.875, 0.1207], ["Si", 0.625, 0.125, 0.1207], ["Si", 0.875, 0.375, 0.1207], ["Si", 0.625, 0.625, 0.1207], ["Si", 0.875, 0.875, 0.1207], ["Si", 0.996, 0.0008, 0.0815], ["Si", 0.2539, 0.2505, 0.0786], ["Si", 0.0013, 0.4982, 0.0801], ["Si", 0.2567, 0.7452, 0.0801], ["Si", 0.4969, 0.0024, 0.0795], ["Si", 0.7524, 0.2491, 0.0799], ["Si", 0.4996, 0.4985, 0.0787], ["Si", 0.7519, 0.7519, 0.0812], ["Si", 0.1271, 0.3759, 0.0385], ["Si", 0.3783, 0.1274, 0.0354], ["Si", 0.1258, 0.8759, 0.045], ["Si", 0.3759, 0.6199, 0.0357], ["Si", 0.6336, 0.3773, 0.0388], ["Si", 0.8739, 0.1217, 0.0387], ["Si", 0.6249, 0.875, 0.0414], ["Si", 0.8787, 0.6295, 0.0413], ["Si", 0.0218, 0.2282, 0.0014], ["Si", 0.2198, 0.011, 0.0016], ["Si", 0.0262, 0.7368, 0.0039], ["Si", 0.2252, 0.5158, 0.9943], ["Si", 0.5352, 0.2367, 0.9969], ["Si", 0.7297, 0.0115, 0.9994], ["Si", 0.5264, 0.7341, 0.9997], ["Si", 0.7411, 0.5255, 0.0008], ["Ga", 0.497, 0.5794, 0.8414], ["O", 0.1322, 0.9743, 0.8202], ["O", 0.1301, 0.6347, 0.9918], ["O", 0.5953, 0.7337, 0.5054], ["Ga", 0.192, 0.3757, 0.6967], ["Ga", 0.0873, 0.5023, 0.6235], ["O", 0.394, 0.3219, 0.7623], ["O", 0.0792, 0.6232, 0.6614], ["Ba", 0.028, 0.5787, 0.519], ["O", 0.4955, 0.287, 0.9533], ["Ba", 0.6482, 0.7169, 0.7368], ["O", 0.3773, 0.532, 0.8036], ["Ga", 0.974, 0.6427, 0.8555], ["O", 0.8324, 0.0445, 0.6835], ["O", 0.8595, 0.9138, 0.6087], ["O", 0.0708, 0.238, 0.7941], ["O", 0.8715, 0.8036, 0.6907], ["O", 0.8039, 0.4892, 0.9593], ["O", 0.8639, 0.7964, 0.5191], ["O", 0.8882, 0.3835, 0.4161], ["Ga", 0.987, 0.9202, 0.5015], ["Ga", 0.4848, 0.1935, 0.8211], ["Ba", 0.302, 0.7624, 0.6386], ["Ga", 0.1085, 0.8089, 0.8195], ["Ga", 0.5644, 0.4088, 0.5602], ["O", 0.4839, 0.5592, 0.5576], ["O", 0.1227, 0.1213, 0.9889], ["O", 0.3677, 0.866, 0.412], ["O", 0.1072, 0.3531, 0.6516], ["O", 0.3673, 0.0414, 0.5385], ["O", 0.4699, 0.7252, 0.8657], ["O", 0.6297, 0.1193, 0.9839], ["O", 0.8518, 0.0416, 0.8233], ["O", 0.6184, 0.8827, 0.67], ["O", 0.1766, 0.7136, 0.7761], ["Ga", 0.7454, 0.6905, 0.4877], ["O", 0.2542, 0.939, 0.9618], ["O", 0.5316, 0.5934, 0.6474], ["Ga", 0.2411, 0.067, 0.85], ["O", 0.7353, 0.2525, 0.4508], ["Ga", 0.2038, 0.0022, 0.5551], ["O", 0.1236, 0.156, 0.5578], ["O", 0.82, 0.1806, 0.7629], ["O", 0.7007, 0.7099, 0.5873], ["O", 0.9581, 0.501, 0.5889], ["O", 0.7972, 0.5573, 0.6659], ["Ba", 0.2187, 0.4118, 0.8734], ["O", 0.493, 0.7953, 0.9574], ["O", 0.8038, 0.5352, 0.4903], ["Ga", 0.3244, 0.4914, 0.5541], ["O", 0.4997, 0.0673, 0.6157], ["Ga", 0.4913, 0.8672, 0.8332], ["O", 0.8604, 0.5538, 0.8816], ["O", 0.7553, 0.9142, 0.7608], ["O", 0.9353, 0.5825, 0.7382], ["O", 0.1415, 0.8884, 0.5184], ["O", 0.6929, 0.4332, 0.596], ["Ga", 0.2217, 0.2794, 0.7729], ["O", 0.0231, 0.9971, 0.7462], ["O", 0.7695, 0.781, 0.4424], ["Ga", 0.92, 0.9044, 0.9308], ["O", 0.6462, 0.9541, 0.5476], ["Ba", 0.4231, 0.2338, 0.4863], ["O", 0.9379, 0.7649, 0.8142], ["O", 0.2539, 0.5103, 0.5058], ["O", 0.2373, 0.2131, 0.7178], ["Ga", 0.0441, 0.1919, 0.9133], ["O", 0.1259, 0.7166, 0.8654], ["Ga", 0.8806, 0.9408, 0.7255], ["Ba", 0.6756, 0.6971, 0.9113], ["Ba", 0.8305, 0.3875, 0.8172], ["O", 0.6244, 0.333, 0.5172], ["O", 0.4296, 0.48, 0.4396], ["Ba", 0.3125, 0.2083, 0.6139], ["O", 0.2198, 0.5455, 0.5918], ["O", 0.7703, 0.9484, 0.9572], ["O", 0.3596, 0.3882, 0.6785], ["Ga", 0.9588, 0.1779, 0.5492], ["Ga", 0.557, 0.7105, 0.5578], ["O", 0.499, 0.0267, 0.4474], ["Ga", 0.4663, 0.5203, 0.6908], ["Ga", 0.5243, 0.4332, 0.7774], ["O", 0.126, 0.1245, 0.4182], ["O", 0.5979, 0.3098, 0.8065], ["O", 0.2534, 0.6784, 0.4395], ["O", 0.078, 0.5128, 0.4414], ["Ga", 0.7133, 0.0625, 0.7838], ["O", 0.1659, 0.4367, 0.7468], ["O", 0.9788, 0.277, 0.9578], ["Ga", 0.2563, 0.4996, 0.4506], ["Ga", 0.8506, 0.377, 0.5821], ["Ba", 0.0279, 0.0763, 0.6402], ["O", 0.6584, 0.8814, 0.8476], ["O", 0.7178, 0.3353, 0.8966], ["Ga", 0.5493, 0.3398, 0.9027], ["Ba", 0.7391, 0.1034, 0.8914], ["Ga", 0.4125, 0.2579, 0.7131], ["O", 0.3103, 0.1809, 0.8138], ["O", 0.6154, 0.6234, 0.4151], ["Ba", 0.432, 0.0395, 0.9311], ["O", 0.9911, 0.7915, 0.961], ["O", 0.3569, 0.95, 0.6834], ["Ba", 0.3708, 0.8234, 0.4903], ["Ba", 0.28, 0.7309, 0.9244], ["O", 0.9623, 0.0496, 0.9102], ["O", 0.4348, 0.8138, 0.5731], ["O", 0.5788, 0.444, 0.7243], ["Ga", 0.8615, 0.4119, 0.9147], ["O", 0.8918, 0.2232, 0.599], ["Ga", 0.8249, 0.8738, 0.836], ["O", 0.4062, 0.3399, 0.5619], ["O", 0.8675, 0.8212, 0.8869], ["Ga", 0.9736, 0.1053, 0.7856], ["O", 0.2034, 0.9623, 0.6068], ["O", 0.2512, 0.319, 0.441], ["O", 0.6189, 0.5621, 0.8031], ["O", 0.4364, 0.8061, 0.7843], ["O", 0.1998, 0.1683, 0.8922], ["O", 0.5313, 0.1609, 0.6941], ["O", 0.5031, 0.1972, 0.8759], ["Ga", 0.7665, 0.3701, 0.491], ["Ga", 0.5037, 0.0074, 0.6672], ["O", 0.5517, 0.0545, 0.7978], ["Ga", 0.7749, 0.9071, 0.6548], ["O", 0.252, 0.487, 0.9485], ["Ba", 0.2805, 0.9733, 0.7501], ["Ga", 0.0707, 0.5677, 0.7687], ["O", 0.4726, 0.4756, 0.8839], ["Ga", 0.3449, 0.667, 0.7713], ["O", 0.6332, 0.6278, 0.9884], ["Ga", 0.7793, 0.8639, 0.5649], ["Ga", 0.6876, 0.586, 0.627], ["Ga", 0.9311, 0.6391, 0.6871], ["Ba", 0.7209, 0.0096, 0.4727], ["O", 0.8978, 0.0399, 0.5265], ["O", 0.8912, 0.3269, 0.5278], ["O", 0.9736, 0.3206, 0.8841], ["O", 0.0358, 0.5214, 0.8194], ["O", 0.3719, 0.9613, 0.8605], ["O", 0.9689, 0.962, 0.4486], ["Ba", 0.747, 0.2787, 0.695], ["O", 0.3908, 0.6426, 0.7195], ["Ga", 0.4932, 0.9753, 0.5711]]}, "definitions": "The barrier for holes is the channel's valence edge less the insulator's, and that for electrons is the insulator's conduction edge less the channel's. By our own rule, the glass's valence edge passes over one filled level for every 20 anions, which in oxides usually puts it 0.2 to 0.7 eV under the highest, and with nitrogen can put it further. Its conduction edge passes over up to as many empty levels that are spread over fewer than ten atoms.", "run_times": ["r²SCAN and HSE06 on the channel's crystal in our DFT code (8 atoms): 26 s on 16 vCPUs (Intel Xeon).", "melt, quench and vibrations of the glass with PET-MAD, 6 runs (113 atoms): 2,467 to 2,678 s each on 4 vCPUs (AMD EPYC).", "r²SCAN relaxation of the glass in our DFT code, 6 runs (113 atoms): 236 to 598 s each on 16 vCPUs (AMD EPYC, Intel Xeon).", "levels of the glass in our DFT code, once with HSE06 and twice with dielectric-dependent PBE0, 6 runs (113 atoms): 511 to 1,018 s each on 16 vCPUs (AMD EPYC, Intel Xeon).", "melt and quench of the insulator on the channel with PET-MAD, 10 runs (231 atoms): 974 to 4,898 s each on 16 vCPUs (AMD EPYC, Intel Xeon).", "r²SCAN relaxation of the stack in our DFT code, 10 runs (231 atoms): 194 to 571 s each on 16 vCPUs (AMD EPYC, Intel Xeon)."]}